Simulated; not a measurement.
{"formula": "Pd2PtBi", "space_group": "P4/mmm", "property": "relaxed structure and formation energy", "method": {"name": "r²SCAN", "program": "dft", "known_error": "On compounds other than oxides and halides in our tests, it missed measured formation enthalpies by 0.06 eV per atom and volumes by 1.6% on average. Its competing phases and elements may have used any of our builds. Put on one zero, their energies agreed within 0.13 meV per atom in nine of ten, but about one magnetic run in fifty ended in another state."}, "notes": ["A learned potential took the relaxation's first steps, and DFT finished it. No distortion of lower symmetry was looked for, except any that an order of spins or orbitals brings, so the crystal may be unstable against one.", "The values with spin–orbit coupling rest on a further run, with no atom moved. All the others leave it out. In our tests on four compounds of Pb, formation energies lay 0.12 eV per atom below measured enthalpies on average without the coupling, and 0.03 below with it.", "The hull is built from a list of measured and predicted phases of these elements, in the same method. Most of those were relaxed by a learned potential and then loosely by DFT, which in a few left the potential's cell as it was.", "In our tests the cohesive energies of 22 transition metals missed by 0.4 eV per atom on average, and a compound carries its elements' errors in proportion.", "Without spin–orbit coupling, which lowers free atoms of Tl, Pb, Bi and Po, the cohesive energy is too high.", "The states at the Fermi level are averaged over about 0.1 eV.", "The formation energy is relative to fcc Pd (ferromagnetic in r²SCAN, unlike the real metal; the moments lower that metal by about 10 meV per Pd atom), fcc Pt and rhombohedral Bi.", "Our list of phases has no other structure of this formula, so none was compared."], "structure": {"cell": {"a": 4.118, "c": 4.1}, "sites": [["Pd", "2e", 0, 0.5, 0.5], ["Pt", "1a", 0, 0, 0], ["Bi", "1c", 0.5, 0.5, 0]], "relaxed_in": "r²SCAN", "before_relaxation": {"source": "a calculated one from the Alexandria database", "space_group": "P4/mmm", "cell": {"a": 4.178, "c": 4.097}, "sites": [["Pd", "2e", 0, 0.5, 0.5], ["Pt", "1a", 0, 0, 0], ["Bi", "1c", 0.5, 0.5, 0]]}}, "values": {"formation_energy_eV_per_atom": -0.14, "energy_above_hull_meV_per_atom": 67, "cohesive_energy_eV_per_atom": 4.18, "band_gap_eV": 0.0, "states_at_fermi_level_per_eV_per_atom": 0.87, "unenhanced_sommerfeld_coefficient_mJ_per_K2_per_mol_of_atoms": 2.05, "density_g_per_cm3": 14.73, "volume_Å3_per_atom": 17.38, "magnetic_order": "none", "formation_energy_with_spin_orbit_eV_per_atom": -0.065, "band_gap_with_spin_orbit_eV": 0.0, "states_at_fermi_level_with_spin_orbit_per_eV_per_atom": 0.9, "dimensions_of_bonding": 3, "is_polar": false, "nearest_neighbours_Å": {"Pd–Bi": 2.91, "Pd–Pt": 2.91}, "neighbours": {"Pd": "4 Pt at 2.91 Å, 4 Bi at 2.91 Å and 4 Pd at 2.91 Å [cuboctahedron]", "Pt": "8 Pd at 2.91 Å and 4 Bi at 2.91 Å [cuboctahedron]", "Bi": "8 Pd at 2.91 Å and 4 Pt at 2.91 Å [cuboctahedron]"}, "lowest_mixture_of_other_formulas": [{"formula": "Pd5Bi2", "space_group": "C2/m", "share_of_atoms": 0.7, "formation_energy_eV_per_atom": -0.256, "structure_is_from": "the Materials Project"}, {"formula": "Pt", "share_of_atoms": 0.2}, {"formula": "PtBi", "space_group": "P6_3/mmc", "share_of_atoms": 0.1, "formation_energy_eV_per_atom": -0.277, "structure_is_from": "the Materials Project"}], "energy_above_that_mixture_meV_per_atom": 67}, "notes_on_the_results": {"notes": ["No lower state came from starting with parallel or opposed spins."]}, "run_times": {"relaxation_and_ground_state": ["The learned potential PET-MAD, first guess at the structure, which DFT may not use (4 atoms): 8 s on 4 vCPUs (AMD EPYC).", "r²SCAN single point, 14 runs: from 6 s (4 atoms, 432 k-points, light settings) to 25 s (8 atoms, 6×6×6 k-mesh, spin-polarised, light settings) on 4 vCPUs, summing to 3.0 min.", "r²SCAN relaxation (4 atoms, 588 k-points, 5 steps): 7 s on 4 vCPUs (AMD EPYC).", "r²SCAN relaxation (4 atoms, 2,816 k-points, 6 steps): 17 s on 16 vCPUs (Intel Xeon).", "r²SCAN single point with band energies (4 atoms, 600 k-points, bands at 283 k-points): 12 s on 4 vCPUs (Intel Xeon).", "r²SCAN single point with density of states (4 atoms, 2,000 k-points): 16 s on 4 vCPUs (Intel Xeon).", "r²SCAN+SOC single point with density of states (4 atoms, 2,000 k-points): 25 s on 16 vCPUs (Intel Xeon).", "Together these used 26 vCPU-minutes."]}}